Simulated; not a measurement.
{"formula": "TiNbMo6", "space_group": "Amm2", "property": "electric field gradients and quadrupole couplings", "method": {"name": "r²SCAN", "program": "dft", "known_error": "In our tests on 74 crystals, 83 quadrupole couplings of various elements lay typically 10% from the measured ones, and within 25% four times in five, though small ones can be far off."}, "notes": ["The gradients are for atoms at rest. Vzz is the tensor's principal value of largest size. A coupling is the size of eQVzz/h, for the isotope's tabulated quadrupole moment Q (Stone, IAEA, INDC(NDS)-0833, 2021). A site's number counts its element's sites in the structure's order."], "caution": "Some of these results are doubtful; see the notes after them.", "structure": {"cell": {"a": 4.475, "b": 6.335, "c": 8.951}, "sites": [["Ti", "2a", 0, 0, 0], ["Nb", "2b", 0.5, 0, 0.2476], ["Mo", "2a", 0, 0, 0.5001], ["Mo", "2b", 0.5, 0, 0.7524], ["Mo", "4d", 0, 0.247, 0.7504], ["Mo", "4e", 0.5, 0.248, 0.4995]], "relaxed_in": "r²SCAN", "starting_structure": "a calculated one from the Alexandria database"}, "values": {"sites": {"Ti": {"Vzz_1e21_V_per_m2": -0.51, "asymmetry": 0.38, "isotope": "49Ti", "quadrupole_coupling_size_MHz": 3.02, "highest_NQR_line_MHz": 0.638}, "Nb": {"Vzz_1e21_V_per_m2": -0.68, "asymmetry": 0.38, "Vzz_axis": "along c", "isotope": "93Nb", "quadrupole_coupling_size_MHz": 5.25, "highest_NQR_line_MHz": 0.864}, "Mo1": {"Vzz_1e21_V_per_m2": 1.09, "asymmetry": 0.84, "isotope": "95Mo", "quadrupole_coupling_size_MHz": 0.582, "highest_NQR_line_MHz": 0.158}, "Mo2": {"Vzz_1e21_V_per_m2": -0.96, "asymmetry": 0.28, "isotope": "95Mo", "quadrupole_coupling_size_MHz": 0.51, "highest_NQR_line_MHz": 0.151}, "Mo3": {"Vzz_1e21_V_per_m2": 1.09, "asymmetry": 0.35, "isotope": "95Mo", "quadrupole_coupling_size_MHz": 0.58, "highest_NQR_line_MHz": 0.17}, "Mo4": {"Vzz_1e21_V_per_m2": -1.46, "asymmetry": 0.8, "isotope": "95Mo", "quadrupole_coupling_size_MHz": 0.776, "highest_NQR_line_MHz": 0.212}}}, "ground_state": {"method": "r²SCAN", "program": "dft", "energy_above_hull_meV_per_atom": 27, "magnetic_order": "none"}, "notes_on_the_results": {"notes": ["By Löwdin's projections, Nb's d orbitals hold 4.32 electrons, and dxy + dx²−y² − (dxz + dyz)/2 − dz² is +0.01, with z along the axis of Vzz. These counts move charge from anions to cations, so they compare only between sites with like neighbours, and to about 0.03 electron. A positive imbalance makes Vzz more positive, but uneven p orbitals, which aren't counted, often outweigh it.", "At Ti, Mo1, Mo2, Mo3 and Mo4, a coarser mesh of k-points may change the gradient by up to a quarter, or by 0.04 × 10²¹ V/m² where it is small.", "Where the asymmetry is near 1, Vzz's sign and axis say little."]}, "run_times": {"this_property": ["r²SCAN single point with electric field gradients, 2 runs (8 atoms): 15 s (1,400 k-points) and 44 s (3,042 k-points) on 16 vCPUs (Intel Xeon).", "r²SCAN single point (8 atoms, 672 k-points): 51 s on 4 vCPUs (AMD EPYC).", "Together these used 19 vCPU-minutes."]}}